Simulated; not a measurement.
{"formula": "Ag3CrF7", "space_group": "Cm", "property": "orbital make-up of the electronic states", "method": {"name": "r²SCAN+U (U = 1 eV on Cr), with Löwdin's projections of the states", "program": "our DFT code", "known_error": "In our tests on eleven compounds of Cr to Ni, VASP's U, which acts on other orbitals than our DFT code's, gave the d states 1 to 9 points more of the valence edge, in one made the lowest empty state another band's, and moved the d states' centre up by up to 0.4 eV and the anion's p down by up to 0.6 in the five where those were compared, while another choice of orbitals often changes a share by 10 to 60% of itself."}, "notes": ["Our DFT code projects the states on free atoms' orbitals, made orthogonal by Löwdin's method, and our own script averages over energy, so counts and shares are approximate.", "A shell's centre is the mean energy of the middle 80% of its filled states, over all its element's atoms, and its marks are the means around their 10% and 90% points. Its count includes its share of the bonds, so a formally empty shell has one too.", "What a shell has below the lowest energy that is counted, as in the 2s bands of N, O and F, is left out, so its count can be short.", "Energies are from the Fermi level, and states are counted down to −12 eV. A shell may have gaps between its marks, so its centre is a mean and needn't be a level. Weight in a distant band can pull a mark far out, and the centre too.", "The U lowers the filled states of the shell that it acts on and raises the empty ones, so these figures depend on its size.", "Densities of states are of both spins, and are converged to about 5%, except beside narrow peaks and in dips. Those at the Fermi level are averaged over about 0.1 eV, so beside a steep edge they take in its tail.", "The rest of the states lies in shells that aren't named, such as most elements' outer s, or in no orbital, as between the atoms. Most metals' empty p shells aren't projected on, so their neighbours' counts and shares take in part of that weight.", "The remaining notes are on the crystal's structure and ground state.", "r²SCAN+U can choose the wrong magnetic order, or give one to a crystal that really has none."], "caution": "The crystal's structure or ground state is in some doubt; see the notes after the results.", "values": {"filled_shells": {"Ag 4d": {"electrons_per_atom": 9.7, "centre_eV": -1.73, "lower_mark_eV": -4.1, "upper_mark_eV": -0.8}, "Cr 3d": {"electrons_per_atom": 3.8, "centre_eV": -2.6, "lower_mark_eV": -5.7, "upper_mark_eV": -0.4}, "F 2p": {"electrons_per_atom": 5.6, "centre_eV": -4.24, "lower_mark_eV": -5.7, "upper_mark_eV": -1.9}}, "states_at_the_fermi_level_per_eV_per_atom": 0.14, "mean_states_per_eV_per_atom_in_ranges_from_the_fermi_level": {"−1.5 to 0 eV": 1.15, "−0.3 to 0 eV": 0.24, "0 to 0.3 eV": 0.3, "0 to 1.5 eV": 0.061}, "shares_at_the_fermi_level_percent": {"Ag 4d": 56, "F 2p": 31, "Cr 3d": 10, "the rest": 3}, "states_at_the_fermi_level_per_eV_per_atom_of_its_element": {"Ag 4d": 0.29, "Cr 3d": 0.15, "F 2p": 0.069}}, "structure": {"cell": {"a": 7.999, "b": 7.411, "c": 5.927, "beta": 122.21}, "sites": [["Ag", "2a", 0, 0, 0], ["Ag", "4b", 0.0055, 0.2529, 0.5635], ["Cr", "2a", 0.5021, 0, 0.0587], ["F", "2a", 0.3536, 0, 0.2243], ["F", "2a", 0.6246, 0, 0.851], ["F", "2a", 0.993, 0, 0.3921], ["F", "4b", 0.1607, 0.3139, 0.2939], ["F", "4b", 0.343, 0.1926, 0.8268]], "relaxed_in": "r²SCAN+U (U = 1 eV on Cr)", "starting_structure": "a calculated one from the Alexandria database"}, "ground_state": {"method": "r²SCAN+U", "program": "our DFT code", "energy_above_hull_meV_per_atom": 29, "magnetic_order": "ferrimagnetic"}, "notes_on_the_results": {"notes": ["Within 1.5 eV of the Fermi level the density of states, per eV and atom and averaged over about 0.1 eV, is highest (2.26) at −1.35 eV. It stays above half of that from −2.18 to −0.93 eV, which reaches beyond those 1.5 eV. Within 1.5 eV of the Fermi level it is lowest (0.000) at +1.15 eV.", "The remaining notes are on the crystal's structure and ground state.", "Another structure of this formula, one built by analogy with a form of Ag₂NiCrF₇, in space group Cmmm, lies 29 meV per atom below the crystal.", "The electrons with a U may settle in several states, and this is the lowest that a search found in this cell.", "The ground state's Fermi level lies about 0.2 eV below a gap of about 1.9 eV, with 1 hole between them for every 11 atoms.", "The crystal comes out as a metal with its U, which suits insulators: a U favours moments, and an order of charges or orbitals that would open a gap can be missed."]}, "run_times": {"this_property": ["Our DFT code, r²SCAN+U single point with density of states (11 atoms, 7×7×7 k-mesh, 13×13×13 k-mesh for the density of states, spin-polarised): 2.0 min on 16 vCPUs (AMD EPYC)."]}}